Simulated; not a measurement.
{"material": "amorphous SiO₂/largely crystalline HfO₂ with an oxide layer of 50% Nb and 50% P", "family": "dipole layers between amorphous silica and largely crystalline hafnia", "design": {"dopant": "P", "codopant": "Nb", "share": 50}, "added_cations_1e14_per_cm2": {"Nb": 3.63, "P": 3.63}, "method": "Learned potentials made this structure. NEP89 quenched the two films, and PET-MAD relaxed them, and then, with every mass set to 25 u, melted the middle of the stack at 5000 K, held it at 3200 K for 4.5 ps, cooled it to 1400 K in 9 ps and then to 100 K, and relaxed it. r²SCAN at 500 eV (PAW, Γ point, dipole correction) then relaxed it for up to 12 steps, towards 0.12 eV/Å. Atoms tagged 0 stayed where the potentials put them, and those tagged 2 moved as one body. The undoped stacks' and crystalline oxides' values were calculated beforehand in the DFT code, with the same PAW files. A threshold shift is the vacuum step of a blank, which is the same stack with a layer of HfO₂, less this stack's. In trials with P alone, no chain of bonds joined the silica to the hafnia in 3 of 16 cells. The shift of such a cell is that of two separate faces with the oxide between them, and not of a bonded gate stack.", "check_against_measurements": "This method missed its check: for six elements, differences between mean shifts were 0.32 V off, where 0.25 was allowed and predicting no change gives 0.44. That supports a large change's direction, and not its size. The other quantities are unchecked. No measured shift was compared for Nb. No measured shift was compared for P.", "limits": "There is no silicon channel, gate metal or fixed charge, and the layer was put at the interface by hand. The potentials have no explicit long-range electrostatics. PET-MAD's energies favour large dipoles more than r²SCAN's do, so it probably exaggerates differences between layers. The slab's free faces can set its gap. The melt's height is fixed by an assumed volume for each oxide, which the added thickness mostly repeats.", "note": "This is one small glass. Its step scatters from glass to glass by 0.6 to 1.2 V, depending on the layer, so only the mean of many is a prediction. A state's shares are as the DFT code divides it among the atoms, and another division would give other shares.", "zero_of_the_shifts": "The blank only adds HfO₂ to HfO₂, which should shift nothing, yet its vacuum step lies 0.26 ± 0.05 V from that of the stack with no layer, for an unknown cause. So the zero of these shifts is unsure by about that much, and those from the blank were mostly more negative than the measured ones.", "threshold_shift_of_all_cells_V": {"mean": -0.368, "standard_error": 0.099, "cells": 125, "mean_from_the_stack_with_no_layer": -0.098}, "r2SCAN": {"vacuum_step_hafnia_less_silica_eV": -1.214, "slab_gap_eV": 3.094, "highest_filled_state_shares": {"O": 0.95, "Si": 0.01, "Hf": 0.0, "Nb": 0.0, "P": 0.04}, "lowest_empty_state_shares": {"O": 0.32, "Si": 0.01, "Hf": 0.02, "Nb": 0.64, "P": 0.01}, "threshold_shift_V": -0.33, "largest_force_left_eV_per_angstrom": 0.103, "dopants": {"Nb": {"effective_coordination_number": 4.5, "oxygen_bond_angstrom": 1.911, "share_of_its_oxygens_on_Si": 0.22, "share_of_its_oxygens_on_Hf": 0.44}, "P": {"effective_coordination_number": 3.85, "oxygen_bond_angstrom": 1.534, "share_of_its_oxygens_on_Si": 0.31, "share_of_its_oxygens_on_Hf": 0.38}}, "Si_O_Si_bridges": 43, "oxygens_on_one_Si": 10, "O_O_bonds": 0}, "structure_from_the_learned_potentials": {"cell_angstrom": [10.5, 10.5, 30.0], "elements": "O Si Si Si O O O Si O O O O O O O Si O O Si Si O O Si O O Si O O Si O Si O Si O Si O O O Si O O O O O Si Si O O O Si O O O O Si O O Si O O O O O Si O Si O Si Si Si O O O O O Hf O Hf O O Hf Hf Hf Hf Hf O O O Hf O O O O Hf O Hf O O O O O O O O O O O O O Hf O Hf Hf O Hf Hf O O O O Hf Hf O O O Hf O O Hf O Hf Hf Hf O O O Hf O O O O Hf O O O O O Nb O P O O P P O P O O O O O O O Nb Nb O O O O O O Nb", "tags": "1110101001101010110001001000111010000111111011110110101010000101001110101111211111112121212222212212122212221221222111112111222111222211221221211111111111111111111111111111", "positions_angstrom": [[0.25, 9.802, 11.744], [6.932, 9.938, 10.222], [1.503, 9.856, 10.716], [6.634, 8.382, 7.377], [4.195, 7.828, 10.387], [3.826, 2.789, 8.692], [7.28, 1.05, 10.215], [9.465, 2.589, 8.145], [0.504, 2.255, 7.681], [9.998, 3.476, 14.001], [1.393, 8.559, 9.735], [0.215, 10.23, 7.638], [8.2, 9.292, 10.968], [9.564, 5.928, 5.958], [5.529, 9.916, 11.005], [0.152, 10.073, 6.003], [0.584, 4.844, 12.148], [7.592, 3.696, 10.905], [8.408, 1.641, 5.708], [4.251, 2.934, 7.152], [5.741, 6.997, 7.379], [2.428, 10.331, 19.189], [5.97, 5.375, 7.3], [7.142, 5.053, 6.236], [5.841, 5.866, 11.089], [5.689, 0.572, 5.97], [8.088, 7.968, 6.834], [10.138, 7.206, 8.268], [10.39, 5.044, 13.559], [3.074, 5.885, 11.823], [6.294, 4.476, 10.344], [8.391, 1.663, 7.343], [3.737, 3.733, 9.938], [6.766, 9.087, 8.819], [2.854, 0.858, 6.016], [1.548, 0.157, 5.344], [4.211, 0.313, 5.3], [1.332, 0.719, 9.85], [0.391, 7.281, 9.687], [9.13, 3.084, 16.557], [3.878, 5.319, 9.496], [5.045, 4.068, 18.846], [2.336, 3.62, 10.719], [4.683, 4.481, 6.853], [9.481, 8.792, 11.783], [4.123, 8.466, 14.474], [2.106, 1.698, 15.117], [9.446, 2.352, 9.726], [3.076, 2.492, 6.091], [8.242, 2.212, 10.78], [1.197, 5.897, 9.881], [6.43, 4.784, 8.736], [9.927, 7.432, 11.002], [9.149, 4.119, 7.748], [4.281, 6.287, 10.764], [2.651, 0.53, 7.626], [4.546, 8.227, 12.908], [9.586, 7.378, 6.734], [9.504, 0.503, 5.31], [8.792, 3.213, 5.309], [6.974, 1.133, 5.119], [5.09, 3.439, 10.772], [6.045, 9.573, 6.464], [4.307, 9.011, 11.504], [5.433, 1.809, 7.007], [8.686, 4.574, 6.254], [0.936, 5.693, 14.587], [7.675, 5.876, 14.283], [1.79, 5.096, 11.15], [1.196, 0.878, 8.26], [8.986, 1.895, 12.228], [10.424, 8.464, 5.837], [8.513, 2.416, 21.266], [10.433, 0.166, 19.965], [4.954, 10.481, 20.374], [1.648, 6.738, 19.404], [10.079, 1.281, 23.065], [1.206, 1.593, 19.256], [4.752, 8.022, 21.286], [10.124, 7.268, 19.549], [4.775, 5.958, 18.649], [9.999, 3.887, 20.833], [9.919, 8.903, 20.747], [6.431, 8.898, 20.453], [6.579, 5.06, 24.454], [4.392, 1.439, 17.16], [4.83, 9.012, 24.818], [3.404, 5.833, 20.199], [4.83, 7.644, 23.348], [4.585, 2.635, 21.102], [3.075, 3.81, 22.868], [6.579, 6.528, 23.059], [10.082, 3.809, 22.871], [10.078, 5.058, 24.457], [3.077, 1.28, 23.063], [5.698, 3.432, 14.852], [4.826, 3.763, 24.819], [1.332, 9.009, 24.82], [1.306, 3.902, 16.356], [10.078, 6.528, 23.064], [2.716, 5.958, 17.599], [1.331, 3.762, 24.831], [1.328, 0.951, 24.88], [8.329, 0.955, 24.879], [3.081, 9.684, 16.849], [8.325, 6.207, 24.878], [6.586, 3.807, 22.871], [4.83, 0.953, 24.872], [3.451, 8.202, 18.983], [4.83, 2.394, 23.347], [6.586, 9.057, 22.865], [8.526, 1.341, 19.685], [1.328, 7.643, 23.345], [1.328, 6.205, 24.878], [8.33, 7.646, 23.346], [3.047, 3.876, 20.72], [4.841, 1.702, 14.414], [8.161, 7.468, 17.604], [6.884, 1.753, 18.785], [1.49, 8.146, 21.036], [10.079, 10.306, 24.451], [3.403, 9.352, 20.862], [6.299, 9.262, 18.403], [3.204, 9.801, 14.369], [3.081, 6.529, 23.063], [6.581, 10.309, 24.45], [10.081, 9.058, 22.864], [8.596, 5.136, 20.799], [4.98, 2.036, 19.074], [8.213, 7.787, 21.153], [1.328, 2.396, 23.354], [8.331, 2.398, 23.352], [3.078, 10.305, 24.45], [8.334, 3.763, 24.829], [8.098, 10.074, 20.476], [1.361, 2.563, 21.205], [3.078, 5.058, 24.455], [6.583, 1.28, 23.06], [8.217, 4.752, 18.162], [4.831, 6.205, 24.881], [8.332, 9.012, 24.821], [8.252, 6.423, 19.381], [3.078, 9.057, 22.863], [1.071, 4.975, 20.146], [0.689, 1.216, 17.326], [3.896, 4.364, 15.308], [10.021, 2.691, 19.169], [3.668, 0.769, 15.524], [8.97, 5.767, 13.323], [8.104, 4.177, 16.778], [6.392, 5.014, 13.894], [8.31, 5.316, 15.721], [7.807, 8.935, 14.159], [8.962, 2.252, 13.74], [6.682, 3.63, 16.551], [2.527, 9.171, 18.11], [9.16, 8.598, 13.382], [6.962, 9.824, 13.368], [9.707, 1.24, 14.588], [5.282, 8.925, 15.506], [7.221, 7.424, 14.383], [8.031, 9.302, 15.632], [3.305, 7.121, 15.006], [2.546, 5.53, 15.737], [6.676, 8.309, 16.877], [5.6, 6.725, 16.994], [6.296, 6.886, 19.64], [7.562, 2.609, 14.132], [2.929, 9.863, 11.463], [1.255, 8.368, 18.001], [2.861, 2.668, 19.094], [0.469, 2.343, 15.922]]}, "structure_after_r2SCAN": {"cell_angstrom": [10.5, 10.5, 30.0], "elements": "O Si Si Si O O O Si O O O O O O O Si O O Si Si O O Si O O Si O O Si O Si O Si O Si O O O Si O O O O O Si Si O O O Si O O O O Si O O Si O O O O O Si O Si O Si Si Si O O O O O Hf O Hf O O Hf Hf Hf Hf Hf O O O Hf O O O O Hf O Hf O O O O O O O O O O O O O Hf O Hf Hf O Hf Hf O O O O Hf Hf O O O Hf O O Hf O Hf Hf Hf O O O Hf O O O O Hf O O O O O Nb O P O O P P O P O O O O O O O Nb Nb O O O O O O Nb", "tags": "1110101001101010110001001000111010000111111011110110101010000101001110101111211111112121212222212212122212221221222111112111222111222211221221211111111111111111111111111111", "positions_angstrom": [[0.175, 9.833, 11.804], [6.853, 9.974, 10.198], [1.41, 9.902, 10.752], [6.634, 8.382, 7.377], [4.04, 7.839, 10.381], [3.826, 2.789, 8.692], [7.123, 1.1, 10.122], [9.465, 2.589, 8.145], [0.504, 2.255, 7.681], [9.687, 3.476, 13.933], [1.298, 8.598, 9.785], [0.215, 10.23, 7.638], [8.15, 9.437, 10.975], [9.564, 5.928, 5.958], [5.455, 9.877, 10.976], [0.152, 10.073, 6.003], [0.472, 4.807, 12.169], [7.511, 3.726, 10.893], [8.408, 1.641, 5.708], [4.251, 2.934, 7.152], [5.741, 6.997, 7.379], [1.854, 10.307, 19.16], [5.97, 5.375, 7.3], [7.142, 5.053, 6.236], [5.756, 5.928, 11.038], [5.689, 0.572, 5.97], [8.088, 7.968, 6.834], [10.138, 7.206, 8.268], [10.105, 5.04, 13.484], [2.999, 5.848, 11.824], [6.22, 4.519, 10.34], [8.391, 1.663, 7.343], [3.658, 3.755, 9.918], [6.766, 9.087, 8.819], [2.854, 0.858, 6.016], [1.548, 0.157, 5.344], [4.211, 0.313, 5.3], [1.262, 0.746, 9.853], [0.303, 7.321, 9.725], [8.753, 3.166, 16.478], [3.793, 5.336, 9.467], [4.506, 4.073, 18.796], [2.242, 3.63, 10.678], [4.683, 4.481, 6.853], [9.374, 8.858, 11.821], [3.793, 8.479, 14.43], [1.675, 1.661, 15.051], [9.367, 2.349, 9.726], [3.076, 2.492, 6.091], [8.11, 2.226, 10.72], [1.101, 5.939, 9.946], [6.43, 4.784, 8.736], [9.799, 7.496, 11.012], [9.149, 4.119, 7.748], [4.175, 6.3, 10.744], [2.651, 0.53, 7.626], [4.343, 8.262, 12.903], [9.586, 7.378, 6.734], [9.504, 0.503, 5.31], [8.792, 3.213, 5.309], [6.974, 1.133, 5.119], [4.999, 3.505, 10.793], [6.045, 9.573, 6.464], [4.196, 9.031, 11.483], [5.433, 1.809, 7.007], [8.686, 4.574, 6.254], [0.557, 5.752, 14.56], [7.362, 5.886, 14.138], [1.685, 5.084, 11.176], [1.196, 0.878, 8.26], [8.754, 1.845, 12.191], [10.424, 8.464, 5.837], [7.913, 2.393, 21.264], [9.832, 0.117, 19.904], [4.36, 10.468, 20.37], [1.068, 6.736, 19.396], [9.456, 1.272, 23.067], [0.617, 1.565, 19.248], [4.147, 8.016, 21.285], [9.544, 7.265, 19.562], [4.218, 5.959, 18.629], [9.402, 3.856, 20.821], [9.315, 8.894, 20.754], [5.844, 8.882, 20.461], [5.956, 5.051, 24.455], [3.838, 1.407, 17.197], [4.208, 9.003, 24.82], [2.811, 5.805, 20.161], [4.208, 7.635, 23.349], [3.98, 2.649, 21.108], [2.452, 3.801, 22.869], [5.956, 6.519, 23.061], [9.46, 3.8, 22.872], [9.456, 5.05, 24.458], [2.454, 1.272, 23.064], [5.322, 3.472, 14.734], [4.203, 3.754, 24.82], [0.709, 9.0, 24.821], [0.961, 3.924, 16.269], [9.455, 6.52, 23.065], [2.244, 5.987, 17.529], [0.708, 3.753, 24.832], [0.705, 0.943, 24.882], [7.706, 0.946, 24.881], [2.574, 9.639, 16.823], [7.703, 6.198, 24.879], [5.963, 3.799, 22.872], [4.207, 0.944, 24.874], [2.897, 8.188, 18.984], [4.207, 2.385, 23.348], [5.964, 9.048, 22.866], [7.929, 1.314, 19.693], [0.706, 7.635, 23.346], [0.705, 6.196, 24.879], [7.707, 7.637, 23.347], [2.425, 3.866, 20.727], [4.466, 1.703, 14.472], [7.691, 7.434, 17.593], [6.307, 1.767, 18.784], [0.906, 8.122, 21.036], [9.456, 10.297, 24.452], [2.809, 9.343, 20.866], [5.83, 9.278, 18.409], [2.856, 9.797, 14.324], [2.458, 6.52, 23.065], [5.959, 10.3, 24.451], [9.458, 9.049, 22.865], [7.992, 5.094, 20.766], [4.408, 2.05, 19.095], [7.617, 7.766, 21.151], [0.706, 2.388, 23.356], [7.708, 2.389, 23.354], [2.455, 10.296, 24.451], [7.711, 3.754, 24.83], [7.509, 10.074, 20.553], [0.747, 2.542, 21.205], [2.455, 5.049, 24.456], [5.96, 1.271, 23.061], [7.769, 4.797, 18.076], [4.208, 6.197, 24.882], [7.71, 9.003, 24.822], [7.686, 6.407, 19.38], [2.456, 9.048, 22.864], [0.467, 4.96, 20.114], [0.241, 1.273, 17.301], [3.533, 4.406, 15.214], [9.422, 2.652, 19.162], [3.241, 0.758, 15.522], [8.673, 5.723, 13.19], [7.71, 4.243, 16.681], [6.055, 5.045, 13.777], [7.932, 5.383, 15.622], [7.556, 8.937, 14.13], [8.628, 2.261, 13.679], [6.292, 3.678, 16.423], [1.988, 9.149, 18.082], [8.962, 8.645, 13.398], [6.788, 9.919, 13.366], [9.308, 1.258, 14.583], [4.933, 8.945, 15.48], [6.935, 7.442, 14.159], [7.697, 9.188, 15.634], [2.967, 7.14, 14.936], [2.174, 5.563, 15.675], [6.23, 8.302, 16.895], [5.115, 6.748, 17.002], [5.73, 6.883, 19.643], [7.223, 2.663, 13.985], [2.858, 9.935, 11.444], [0.716, 8.342, 17.972], [2.278, 2.654, 19.113], [0.087, 2.381, 15.87]]}, "run_times": ["melt and quench of 2 cells with the learned potential PET-MAD, 64 runs (172 atoms): 2,159 to 6,848 s each on 4 vCPUs (AMD EPYC, Intel Xeon).", "r²SCAN relaxation, 127 runs (172 atoms): 137 to 785 s each on 16 vCPUs (AMD EPYC, Intel Xeon).", "HSE06 single point, 4 runs (172 atoms): 536 to 922 s each on 16 vCPUs (AMD EPYC, Intel Xeon)."]}